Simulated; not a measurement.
{"series": "HBr splitting across the bonds of amorphous La₂Si₂O₇", "what_changes": "the bond", "about": "These values are gathered from the members' own records, and the series may have further members that aren't given here. A pair of members is compared in the methods that have both. The methods disagree on it if two put it in opposite orders, each by more than any stated margin, and it's otherwise too close to tell if one is within that margin. Signs are counted likewise. A percentage is null where the mean size is within the margin. Agreement between methods doesn't show that they're right.", "quantities": [{"quantity": "the lowest energy of reaction, in eV", "methods_and_checks": ["Plane-wave PAW DFT in VASP 6.6.1, at Γ, in periodic amorphous cells with no surface, which a learned potential quenched or annealed and DFT relaxed. The learned potential PET-MAD searched the bonds, and r²SCAN+rVV10 repeated a few. The other methods are single points at its structures. A molecule H–Y splits across a bond M–X, to give M–Y and X–H. It reacts, with no second one to help it, and energies have no zero-point term. A top is a path's highest saddle, and its barrier counts from the lowest minimum found before it, inside the film. A lowest value is among the few bonds that DFT repeated, and a typical one is a mean over about three near the potential's median. Energies over the free gas include the strain of making room in a cell of fixed volume, which a surface would spare, and which can outweigh the bonds' own energies in a dense film or for a large molecule. At a metal, Y usually ends among several cations, of which M is only one and needn't be the nearest, so a film's different bonds can give much the same products. In a silicate X may have no second Si, so that the reaction there cuts no bridge between two Si. These reactions missed our thin check against measurements: the lowest energies of reaction were about 1.1 eV (530%) too low, the measured ones lay between our lowest and typical ones, and one of three orders was wrong. In small molecules all four functionals put such tops about 0.2 eV (15%) under CCSD(T)'s, so their agreement doesn't bound the error. A typical value is also unsure by about 0.2 eV (11 to 27%), from the choice of bonds. In films with a metal, a harder search moved values by up to 0.4 eV (about half their size), and a large molecule's typical ones by far more."], "members": [{"member": "La–O", "note": "M and X stay bonded.", "r²SCAN+rVV10": -1.97, "r²SCAN": -1.54, "rev-vdW-DF2": -1.71, "PBE0-D3(BJ)": -2.04}, {"member": "Si–O", "r²SCAN+rVV10": -0.57, "r²SCAN": -0.15, "rev-vdW-DF2": -0.48, "PBE0-D3(BJ)": -0.61}], "agreement": {"margin": 0.1, "all methods": {"on_each_member's_sign": {"agree": 2, "disagree": 0}, "on_each_pair's_order": {"agree": 1, "disagree": 0}}, "r²SCAN against r²SCAN+rVV10": {"on_each_member's_sign": {"agree": 2, "disagree": 0}, "on_each_pair's_order": {"agree": 1, "disagree": 0}, "mean_difference": 0.425, "mean_absolute_difference_as_percent_of_the_mean_size": 33.5, "mean_absolute_difference_in_changes_between_members_as_percent_of_their_mean_size": 0.7}, "rev-vdW-DF2 against r²SCAN+rVV10": {"on_each_member's_sign": {"agree": 2, "disagree": 0}, "on_each_pair's_order": {"agree": 1, "disagree": 0}, "mean_difference": 0.175, "mean_absolute_difference_as_percent_of_the_mean_size": 13.8, "mean_absolute_difference_in_changes_between_members_as_percent_of_their_mean_size": 12.1}, "PBE0-D3(BJ) against r²SCAN+rVV10": {"on_each_member's_sign": {"agree": 2, "disagree": 0}, "on_each_pair's_order": {"agree": 1, "disagree": 0}, "mean_difference": -0.055, "mean_absolute_difference_as_percent_of_the_mean_size": 4.3, "mean_absolute_difference_in_changes_between_members_as_percent_of_their_mean_size": 2.1}}}, {"quantity": "a typical energy of reaction, in eV", "methods_and_checks": ["Plane-wave PAW DFT in VASP 6.6.1, at Γ, in periodic amorphous cells with no surface, which a learned potential quenched or annealed and DFT relaxed. The learned potential PET-MAD searched the bonds, and r²SCAN+rVV10 repeated a few. The other methods are single points at its structures. A molecule H–Y splits across a bond M–X, to give M–Y and X–H. It reacts, with no second one to help it, and energies have no zero-point term. A top is a path's highest saddle, and its barrier counts from the lowest minimum found before it, inside the film. A lowest value is among the few bonds that DFT repeated, and a typical one is a mean over about three near the potential's median. Energies over the free gas include the strain of making room in a cell of fixed volume, which a surface would spare, and which can outweigh the bonds' own energies in a dense film or for a large molecule. At a metal, Y usually ends among several cations, of which M is only one and needn't be the nearest, so a film's different bonds can give much the same products. In a silicate X may have no second Si, so that the reaction there cuts no bridge between two Si. These reactions missed our thin check against measurements: the lowest energies of reaction were about 1.1 eV (530%) too low, the measured ones lay between our lowest and typical ones, and one of three orders was wrong. In small molecules all four functionals put such tops about 0.2 eV (15%) under CCSD(T)'s, so their agreement doesn't bound the error. A typical value is also unsure by about 0.2 eV (11 to 27%), from the choice of bonds. In films with a metal, a harder search moved values by up to 0.4 eV (about half their size), and a large molecule's typical ones by far more."], "members": [{"member": "La–O", "note": "It's over 3 bonds. M and X stay bonded at 2 of them. A doubt at one of them: With the gas taken from the path's start, the film relaxes to a form 0.42 eV over its first, so energies over the bare film may be too high by as much.", "r²SCAN+rVV10": 0.23, "r²SCAN": 0.66, "rev-vdW-DF2": 0.43, "PBE0-D3(BJ)": 0.15}, {"member": "Si–O", "note": "It's over 2 bonds. The potential found a path of this reaction's own at only 1 of 24 random bonds.", "r²SCAN+rVV10": 0.9, "r²SCAN": 1.33, "rev-vdW-DF2": 0.97, "PBE0-D3(BJ)": 0.78}], "agreement": {"margin": 0.1, "all methods": {"on_each_member's_sign": {"agree": 2, "disagree": 0}, "on_each_pair's_order": {"agree": 1, "disagree": 0}}, "r²SCAN against r²SCAN+rVV10": {"on_each_member's_sign": {"agree": 2, "disagree": 0}, "on_each_pair's_order": {"agree": 1, "disagree": 0}, "mean_difference": 0.43, "mean_absolute_difference_as_percent_of_the_mean_size": 76.1, "mean_absolute_difference_in_changes_between_members_as_percent_of_their_mean_size": 0.0}, "rev-vdW-DF2 against r²SCAN+rVV10": {"on_each_member's_sign": {"agree": 2, "disagree": 0}, "on_each_pair's_order": {"agree": 1, "disagree": 0}, "mean_difference": 0.135, "mean_absolute_difference_as_percent_of_the_mean_size": 23.9, "mean_absolute_difference_in_changes_between_members_as_percent_of_their_mean_size": 19.4}, "PBE0-D3(BJ) against r²SCAN+rVV10": {"on_each_member's_sign": {"agree": 2, "disagree": 0}, "on_each_pair's_order": {"agree": 1, "disagree": 0}, "mean_difference": -0.1, "mean_absolute_difference_as_percent_of_the_mean_size": 17.7, "mean_absolute_difference_in_changes_between_members_as_percent_of_their_mean_size": 6.0}}}]}